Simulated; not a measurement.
{"formula": "KCa12Si4O18(SO4)2F", "space_group": "R-3m", "property": "relaxed structure and formation energy", "method": {"name": "r²SCAN", "program": "dft", "known_error": "On oxides and halides in our tests, it missed measured formation enthalpies by 0.07 eV per atom and volumes by 1% on average. Its competing phases and elements may have used any of our builds. Put on one zero, their energies agreed within 0.13 meV per atom in nine of ten, but about one magnetic run in fifty ended in another state."}, "notes": ["A learned potential took the relaxation's first steps, and DFT finished it. No distortion of lower symmetry was looked for, except any that an order of spins or orbitals brings, so the crystal may be unstable against one.", "The hull is built from a list of measured and predicted phases of these elements, in the same method. Most of those were relaxed by a learned potential and then loosely by DFT, which in a few left the potential's cell as it was.", "A label such as Ca1 counts that element's sites, in the structure's order.", "Our list of phases has no other structure of this formula, so none was compared.", "The gap in r²SCAN is typically 20 to 30% too narrow, by our tests."], "values": {"formation_energy_eV_per_atom": -3.075, "energy_above_hull_meV_per_atom": 0, "cohesive_energy_eV_per_atom": 5.8, "band_gap_eV": 4.97, "gap_is_direct": false, "least_direct_gap_eV": 4.99, "density_g_per_cm3": 3.08, "volume_Å3_per_atom": 13.26, "magnetic_order": "none", "dimensions_of_bonding": 3, "is_polar": false, "nearest_neighbours_Å": {"S–O": 1.48, "Si–O": 1.62, "Ca–O": 2.26, "Ca–F": 2.37, "K–O": 2.9}, "neighbours": {"K": "12 O (6 at 2.90 and 6 at 3.37 Å) [distorted KO₁₂ icosahedron]", "Ca1": "6 O at 2.26 to 2.56 Å and 1 F at 2.37 Å [distorted CaO₆F pentagonal bipyramid]", "Ca2": "7 O at 2.35 to 2.59 Å [distorted CaO₇ pentagonal bipyramid; 1 more O at 3.19 Å]", "Si1 and Si2": "4 O at 1.62 to 1.66 Å [SiO₄ tetrahedron, angles 105 to 114°]", "S": "4 O (3 at 1.48 and 1 at 1.49 Å)", "O1, O2 and O6": "1 Si at 1.64 to 1.66 Å and 3 Ca at 2.26 to 2.51 Å", "O3": "1 S at 1.49 Å and 3 Ca at 2.52 Å", "O4": "6 Ca at 2.39 Å", "O5": "1 S at 1.48 Å, 2 Ca at 2.59 Å and 1 K at 2.90 Å", "O7": "1 Si at 1.62 Å, 3 Ca (2 at 2.35 and 1 at 2.56 Å) and 1 K at 3.37 Å", "F": "6 Ca at 2.37 Å"}, "shortest_distances_of_other_pairs_Å": {"Ca–Si": 3.03, "Ca–Ca": 3.33, "K–Si": 3.4}, "lowest_mixture_of_other_formulas": [{"formula": "Ca2SiO4", "space_group": "Pnma", "share_of_atoms": 0.609, "formation_energy_eV_per_atom": -3.327, "structure_is_from": "the Materials Project"}, {"formula": "CaSO4", "space_group": "Cmcm", "share_of_atoms": 0.196, "formation_energy_eV_per_atom": -2.392, "structure_is_from": "the Materials Project"}, {"formula": "CaO", "space_group": "Fm-3m", "share_of_atoms": 0.087, "formation_energy_eV_per_atom": -3.219, "structure_is_from": "the Materials Project"}, {"formula": "K2SO4", "space_group": "Pnma", "share_of_atoms": 0.076, "formation_energy_eV_per_atom": -2.047, "structure_is_from": "the Materials Project"}, {"formula": "CaF2", "space_group": "Fm-3m", "share_of_atoms": 0.033, "formation_energy_eV_per_atom": -4.245, "structure_is_from": "the Materials Project"}], "energy_above_that_mixture_meV_per_atom": -8}, "measured": ["Measured at an unlisted temperature: a = 7.197 Å and c = 41.224 Å (Fayos et al., Acta Crystallographica C, 1985; COD 9014059). The relaxed volume is 1.1% smaller. In the measured cell, the relaxed fractional coordinates put every atom within 0.11 Å of its measured place.", "Measured: density 2.92 g/cm³ (nabimusaite, trigonal, directly measured).", "Measured: volume 13.40 Å³/atom (diffraction)."], "structure": {"cell": {"a": 7.178, "c": 40.998}, "sites": [["K", "3a", 0, 0, 0], ["Ca", "18h", 0.1544, 0.8456, 0.5337], ["Ca", "18h", 0.1575, 0.8425, 0.3982], ["Si", "6c", 0, 0, 0.0828], ["Si", "6c", 0, 0, 0.2041], ["S", "6c", 0, 0, 0.3233], ["O", "6c", 0, 0, 0.1232], ["O", "6c", 0, 0, 0.2446], ["O", "6c", 0, 0, 0.3597], ["O", "6c", 0, 0, 0.4318], ["O", "18h", 0.1119, 0.8881, 0.6891], ["O", "18h", 0.1256, 0.8744, 0.1921], ["O", "18h", 0.1263, 0.8737, 0.0727], ["F", "3b", 0, 0, 0.5]], "relaxed_in": "r²SCAN", "before_relaxation": {"source": "a measured one from the Crystallography Open Database", "space_group": "R-3m", "cell": {"a": 7.197, "c": 41.224}, "sites": [["K", "3a", 0, 0, 0], ["Ca", "18h", 0.1533, 0.8467, 0.5324], ["Ca", "18h", 0.1593, 0.8407, 0.3979], ["Si", "6c", 0, 0, 0.0832], ["Si", "6c", 0, 0, 0.2064], ["S", "6c", 0, 0, 0.3243], ["O", "6c", 0, 0, 0.1233], ["O", "6c", 0, 0, 0.2464], ["O", "6c", 0, 0, 0.3604], ["O", "6c", 0, 0, 0.4303], ["O", "18h", 0.1103, 0.8897, 0.6881], ["O", "18h", 0.1235, 0.8765, 0.1946], ["O", "18h", 0.1261, 0.8739, 0.0728], ["F", "3b", 0, 0, 0.5]]}}, "notes_on_the_results": {"notes": ["Through its 6 O and 1 F, Ca1 shares faces with 4 Ca, edges with 2 Ca and 1 Si, and corners with 4 Ca and 3 Si. Through its 7 O, Ca2 shares faces with 2 Ca, edges with 4 Ca and 1 S, and corners with 1 Ca, 3 Si and 1 S. Through its 4 O, Si1 shares edges with 3 Ca, and corners with 6 Ca. Through its 4 O, Si2 shares corners with 12 Ca. Through its 4 O, S shares edges with 3 Ca, and corners with 3 Ca. That count leaves out K.", "The formation energy is relative to bcc K, fcc Ca, diamond Si, orthorhombic S₈, O₂ molecules and F₂ molecules.", "The relaxed crystal is itself among the listed phases, one from the Materials Project, and the Materials Project or the COD lists a sample in its space group.", "No moments survive from a start with parallel spins.", "The band gap is indirect, from the zone-boundary point k = (0.5, 0, 0.5) to Γ. The least direct gap lies at Γ. Here k is in the reciprocal axes of the conventional cell."]}, "run_times": {"relaxation_and_ground_state": ["The learned potential PET-MAD, first guess at the structure, which DFT may not use (46 atoms): 24 s on 4 vCPUs (AMD EPYC).", "r²SCAN single point, 2 runs (46 atoms): 12 s (81 k-points) and 16 s (25 k-points, spin-polarised) on 16 vCPUs (AMD EPYC).", "r²SCAN relaxation (46 atoms, 25 k-points, 6 steps): 14 s on 16 vCPUs (AMD EPYC).", "r²SCAN single point with band energies, 2 runs (46 atoms, 25 k-points): 11 s (bands at 16 k-points) and 20 s (bands at 26 k-points) on 16 vCPUs (AMD EPYC).", "Together these used 21 vCPU-minutes."]}}